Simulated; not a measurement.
{"material": "β-Al₁.₂₅Ga₀.₇₅O₃/β-AlGaO₃ on β-AlGaO₃(001)", "family": "junctions of β-Ga₂O₃'s alloys", "design": {"substrate": "beta-AlGaO3", "face": "001", "first": "beta-Al1.25Ga0.75O3", "second": "beta-AlGaO3"}, "junction": "β-Al₁.₂₅Ga₀.₇₅O₃/β-AlGaO₃ on β-AlGaO₃(001)", "structure": "β-gallia", "substrate": "β-AlGaO₃", "face": "(001)", "method": {"program": "dft", "version": "0.2.0 for most permittivities and relaxations of superlattices", "settings": "PAW at 520 eV. Each layer is relaxed in r²SCAN as a strained bulk crystal. Its band edges are those of a dielectric-dependent hybrid, which is PBE0 with its share of exact exchange set once to the inverse of the layer's electronic permittivity in r²SCAN. r²SCAN adds the shifts from a finer k-mesh and from spin–orbit coupling. The potentials at the atoms of an r²SCAN superlattice line up the two layers, whose middles are held while the interfaces relax, and the barriers are the mean of its two interfaces'."}, "check_against_measurements": {"summary": "The barrier for electrons was compared with 10 measured junctions of β-(Al,Ga)₂O₃ on β-Ga₂O₃ (Bhuiyan et al., 2020, 2021 and 2023; Wakabayashi et al., 2018), each a valence offset from photoemission plus measured gaps, with up to 52% Al, which was rounded to eighths. Its mean error was 0.07 eV in a value and 0.12 eV in a change between two junctions, but nine of the ten come from one laboratory and are uncertain by 0.15 to 0.2 eV, and four are on (100), which isn't offered here since its calculated value depends by up to 0.2 eV on where the alloy's cell is cut. The barrier for holes, on which the type of alignment rests, failed its check, and the face's effect, alloys with In or more Al, other substrates and the gaps are unchecked.", "properties": {"barrier for electrons": {"bar": "met", "least_change_taken_as_resolved": "0.2 eV"}}, "failed": {"barrier for holes": "an error in a change of 0.133 eV, against a bar of 0.06 and 0.125 for predicting no change"}}, "warnings": "An alloy is one small ordered cell, the interfaces are undoped, and the atoms don't vibrate. Whether a layer could be grown, or would relax its strain, separate or take another structure, is untested.", "definitions": "The barrier for electrons is the second layer's conduction edge less the first's, and that for holes is the first's valence edge less the second's. Of the four methods, the last is the result, and the only one that the check against measurements speaks of. The substrate only sets the lattice in the plane. Strain is positive under tension, against a lattice that in an alloy is interpolated linearly between calculated ones.", "barriers_from_the_first_layer_into_the_second_eV": {"r²SCAN": {"electrons": -0.195, "holes": -0.007}, "HSE06": {"electrons": -0.179, "holes": -0.013}, "dielectric-dependent hybrid": {"electrons": -0.213, "holes": -0.082}, "that hybrid with spin–orbit coupling": {"electrons": -0.213, "holes": -0.082}}, "calculated_alignment": "between straddling and staggered, as one barrier is under 0.1 eV", "layers": [{"material": "β-Al₁.₂₅Ga₀.₇₅O₃", "is_an_ordered_model_of_an_alloy": true, "strains_along_the_cell_vectors_in_the_plane_percent": [0.47, 0.54], "principal_strains_in_the_plane_percent": [0.47, 0.54], "strain_along_the_growth_percent": -0.37, "mean_bonds_A": {"Al–O": 1.935, "Al–O in tetrahedra": 1.786, "Ga–O in tetrahedra": 1.839}, "electronic_permittivity_r2scan": 3.25, "share_of_exact_exchange": 0.308, "orbitals_of_the_edges_r2scan": {"valence": {"O 2p": 0.981, "Al 3p": 0.006, "Ga 4p": 0.006}, "conduction": {"O 2s": 0.307, "O 2p": 0.064, "Al 3s": 0.237, "Ga 4s": 0.379, "Ga 4p": 0.008}}, "gap_eV": {"r²SCAN": 4.148, "HSE06": 5.287, "dielectric-dependent hybrid": 6.643, "that hybrid with spin–orbit coupling": 6.644}, "structure_before_relaxing_A": {"symbols": ["O", "O", "O", "O", "O", "O", "O", "O", "O", "O", "O", "O", "Al", "Al", "Al", "Al", "Al", "Ga", "Ga", "Ga"], "cell": [[12.031, 0.0, 0.0], [0.0, 2.974, 0.0], [-1.368448, 0.0, 5.505326]], "positions": [[1.834586, 0.0, 0.605586], [7.850086, 1.487, 0.605586], [5.615685, 0.0, 1.414869], [11.631185, 1.487, 1.414869], [9.351625, 0.0, 2.405828], [3.336125, 1.487, 2.405828], [1.310927, 0.0, 3.099499], [7.326427, 1.487, 3.099499], [5.046867, 0.0, 4.090457], [-0.968633, 1.487, 4.090457], [8.827966, 0.0, 4.89974], [2.812466, 1.487, 4.89974], [7.510767, 0.0, 1.728672], [1.495267, 1.487, 1.728672], [3.151784, 0.0, 3.776654], [9.167284, 1.487, 3.776654], [10.667678, 0.0, 1.128592], [4.652178, 1.487, 1.128592], [-0.005126, 0.0, 4.376734], [6.010374, 1.487, 4.376734]]}, "structure_after_relaxing_A": {"symbols": ["O", "O", "O", "O", "O", "O", "O", "O", "O", "O", "O", "O", "Al", "Al", "Al", "Al", "Al", "Ga", "Ga", "Ga"], "cell": [[12.031, 0.0, 0.0], [0.0, 2.974, 0.0], [-1.406599, 0.0, 5.50146]], "positions": [[1.771878, 0.0, 0.650268], [7.831271, 1.487, 0.635725], [5.682923, 0.0, 1.435656], [11.606651, 1.487, 1.41056], [9.34896, 0.0, 2.376936], [3.274568, 1.487, 2.402001], [1.301777, 0.0, 3.085182], [7.363156, 1.487, 3.103188], [4.952179, 0.0, 4.063037], [-1.048612, 1.487, 4.063918], [8.865707, 0.0, 4.909178], [2.789458, 1.487, 4.859191], [7.527529, 0.0, 1.746138], [1.435977, 1.487, 1.746467], [3.119823, 0.0, 3.743436], [9.160272, 1.487, 3.774206], [10.668536, 0.0, 1.13348], [4.6487, 1.487, 1.131017], [-0.039158, 0.0, 4.378311], [5.982412, 1.487, 4.366706]]}}, {"material": "β-AlGaO₃", "is_an_ordered_model_of_an_alloy": true, "strains_along_the_cell_vectors_in_the_plane_percent": [0.0, 0.0], "principal_strains_in_the_plane_percent": [0.0, 0.0], "strain_along_the_growth_percent": -0.18, "mean_bonds_A": {"Al–O": 1.931, "Ga–O in tetrahedra": 1.842}, "electronic_permittivity_r2scan": 3.34, "share_of_exact_exchange": 0.299, "orbitals_of_the_edges_r2scan": {"valence": {"O 2p": 0.982, "Ga 4p": 0.007}, "conduction": {"O 2s": 0.309, "O 2p": 0.058, "Al 3s": 0.198, "Ga 4s": 0.426, "Ga 4p": 0.008}}, "gap_eV": {"r²SCAN": 3.946, "HSE06": 5.096, "dielectric-dependent hybrid": 6.348, "that hybrid with spin–orbit coupling": 6.349}, "structure_before_relaxing_A": {"symbols": ["O", "O", "O", "O", "O", "O", "O", "O", "O", "O", "O", "O", "Al", "Al", "Al", "Al", "Ga", "Ga", "Ga", "Ga"], "cell": [[12.031, 0.0, 0.0], [0.0, 2.974, 0.0], [-1.37547, 0.0, 5.545978]], "positions": [[1.833813, 0.0, 0.610058], [7.849313, 1.487, 0.610058], [5.61388, 0.0, 1.425316], [11.62938, 1.487, 1.425316], [9.348556, 0.0, 2.423593], [3.333056, 1.487, 2.423593], [1.306973, 0.0, 3.122386], [7.322473, 1.487, 3.122386], [5.04165, 0.0, 4.120662], [-0.97385, 1.487, 4.120662], [8.821716, 0.0, 4.935921], [2.806216, 1.487, 4.935921], [7.508562, 0.0, 1.741437], [1.493062, 1.487, 1.741437], [3.146967, 0.0, 3.804541], [9.162467, 1.487, 3.804541], [10.666239, 0.0, 1.136926], [4.650739, 1.487, 1.136926], [-0.010709, 0.0, 4.409053], [6.004791, 1.487, 4.409053]]}, "structure_after_relaxing_A": {"symbols": ["O", "O", "O", "O", "O", "O", "O", "O", "O", "O", "O", "O", "Al", "Al", "Al", "Al", "Ga", "Ga", "Ga", "Ga"], "cell": [[12.031, 0.0, 0.0], [0.0, 2.974, 0.0], [-1.41516, 0.0, 5.535791]], "positions": [[1.809234, -0.0, 0.648002], [7.824734, 1.487, 0.648002], [5.663588, -0.0, 1.438131], [11.679088, 1.487, 1.438131], [9.301031, -0.0, 2.425845], [3.285531, 1.487, 2.425845], [1.314809, -0.0, 3.109946], [7.330309, 1.487, 3.109946], [4.952252, -0.0, 4.09766], [-1.063248, 1.487, 4.09766], [8.806607, -0.0, 4.887789], [2.791107, 1.487, 4.887789], [7.492344, -0.0, 1.759351], [1.476844, 1.487, 1.759351], [3.123496, -0.0, 3.77644], [9.138996, 1.487, 3.77644], [10.650722, -0.0, 1.130637], [4.635222, 1.487, 1.130637], [-0.034882, -0.0, 4.405154], [5.980618, 1.487, 4.405154]]}}], "superlattice": {"thicknesses_A": {"β-Al₁.₂₅Ga₀.₇₅O₃": 13.8, "β-AlGaO₃": 13.8}, "atoms_held": [1, 4, 7, 10, 13, 16, 19, 21, 23, 25, 26, 28, 31, 34, 37, 39, 41, 44, 46, 48, 51, 53, 54, 56, 58, 60, 63, 66, 69, 72, 75, 78, 80, 82, 85, 88, 91, 93, 95, 98], "structure_before_relaxing_A": {"symbols": ["O", "O", "O", "O", "O", "O", "O", "O", "O", "O", "O", "O", "O", "O", "O", "O", "O", "O", "O", "O", "O", "O", "O", "O", "O", "O", "O", "O", "O", "O", "Al", "Al", "Al", "Al", "Al", "Al", "Al", "Al", "Al", "Al", "Al", "Al", "Al", "Ga", "Ga", "Ga", "Ga", "Ga", "Ga", "Ga", "O", "O", "O", "O", "O", "O", "O", "O", "O", "O", "O", "O", "O", "O", "O", "O", "O", "O", "O", "O", "O", "O", "O", "O", "O", "O", "O", "O", "O", "O", "Al", "Al", "Al", "Al", "Al", "Al", "Al", "Al", "Al", "Al", "Ga", "Ga", "Ga", "Ga", "Ga", "Ga", "Ga", "Ga", "Ga", "Ga"], "cell": [[12.031, 0.0, 0.0], [0.0, 2.974, 0.0], [4.976602, 0.0, 27.593128]], "positions": [[1.771878, 0.0, 0.650268], [12.396279, 0.0, 6.151728], [10.98968, 0.0, 11.653188], [7.831271, 1.487, 0.635725], [6.424672, 1.487, 6.137185], [5.018073, 1.487, 11.638645], [5.682923, 0.0, 1.435656], [4.276324, 0.0, 6.937116], [2.869725, 0.0, 12.438576], [11.606651, 1.487, 1.41056], [10.200052, 1.487, 6.91202], [8.793453, 1.487, 12.41348], [9.34896, 0.0, 2.376936], [7.942361, 0.0, 7.878396], [6.535762, 0.0, 13.379856], [3.274568, 1.487, 2.402001], [1.867969, 1.487, 7.903461], [12.49237, 1.487, 13.404921], [1.301777, 0.0, 3.085182], [11.926178, 0.0, 8.586642], [7.363156, 1.487, 3.103188], [5.956557, 1.487, 8.604648], [4.952179, 0.0, 4.063037], [3.54558, 0.0, 9.564497], [10.982388, 1.487, 4.063918], [9.575789, 1.487, 9.565378], [8.865707, 0.0, 4.909178], [7.459108, 0.0, 10.410638], [2.789458, 1.487, 4.859191], [13.413859, 1.487, 10.360651], [7.527529, 0.0, 1.746138], [6.12093, 0.0, 7.247598], [4.714331, 0.0, 12.749058], [1.435977, 1.487, 1.746467], [12.060378, 1.487, 7.247927], [10.653779, 1.487, 12.749387], [3.119823, 0.0, 3.743436], [1.713224, 0.0, 9.244896], [9.160272, 1.487, 3.774206], [7.753673, 1.487, 9.275666], [10.668536, 0.0, 1.13348], [9.261937, 0.0, 6.63494], [7.855338, 0.0, 12.1364], [4.6487, 1.487, 1.131017], [3.242101, 1.487, 6.632477], [13.866502, 1.487, 12.133937], [11.991842, 0.0, 4.378311], [10.585243, 0.0, 9.879771], [5.982412, 1.487, 4.366706], [4.575813, 1.487, 9.868166], [9.616156, 0.0, 17.169548], [8.200996, 0.0, 22.705339], [3.600656, 1.487, 17.169548], [14.216496, 1.487, 22.705339], [13.47051, 0.0, 17.959677], [12.05535, 0.0, 23.495468], [7.45501, 1.487, 17.959677], [6.03985, 1.487, 23.495468], [5.076953, 0.0, 18.94739], [15.692793, 0.0, 24.483182], [11.092453, 1.487, 18.94739], [9.677293, 1.487, 24.483182], [10.536891, 0.0, 14.0957], [9.121731, 0.0, 19.631492], [7.706571, 0.0, 25.167283], [4.521391, 1.487, 14.0957], [15.137231, 1.487, 19.631492], [13.722071, 1.487, 25.167283], [14.174334, 0.0, 15.083414], [12.759174, 0.0, 20.619206], [11.344014, 0.0, 26.154997], [8.158834, 1.487, 15.083414], [6.743674, 1.487, 20.619206], [5.328514, 1.487, 26.154997], [5.997689, 0.0, 15.873544], [4.582529, 0.0, 21.409334], [15.198369, 0.0, 26.945125], [12.013189, 1.487, 15.873544], [10.598029, 1.487, 21.409334], [9.182869, 1.487, 26.945125], [15.299266, 0.0, 18.280897], [13.884106, 0.0, 23.816688], [9.283766, 1.487, 18.280897], [7.868606, 1.487, 23.816688], [12.345578, 0.0, 14.762194], [10.930418, 0.0, 20.297986], [9.515258, 0.0, 25.833777], [6.330078, 1.487, 14.762194], [4.914918, 1.487, 20.297986], [15.530758, 1.487, 25.833777], [6.426644, 0.0, 17.652183], [5.011484, 0.0, 23.187974], [12.442144, 1.487, 17.652183], [11.026984, 1.487, 23.187974], [9.1872, 0.0, 15.390908], [7.77204, 0.0, 20.926699], [6.35688, 0.0, 26.46249], [3.1717, 1.487, 15.390908], [13.78754, 1.487, 20.926699], [12.37238, 1.487, 26.46249]]}, "structure_after_relaxing_A": {"symbols": ["O", "O", "O", "O", "O", "O", "O", "O", "O", "O", "O", "O", "O", "O", "O", "O", "O", "O", "O", "O", "O", "O", "O", "O", "O", "O", "O", "O", "O", "O", "Al", "Al", "Al", "Al", "Al", "Al", "Al", "Al", "Al", "Al", "Al", "Al", "Al", "Ga", "Ga", "Ga", "Ga", "Ga", "Ga", "Ga", "O", "O", "O", "O", "O", "O", "O", "O", "O", "O", "O", "O", "O", "O", "O", "O", "O", "O", "O", "O", "O", "O", "O", "O", "O", "O", "O", "O", "O", "O", "Al", "Al", "Al", "Al", "Al", "Al", "Al", "Al", "Al", "Al", "Ga", "Ga", "Ga", "Ga", "Ga", "Ga", "Ga", "Ga", "Ga", "Ga"], "cell": [[12.031, 0.0, 0.0], [0.0, 2.974, 0.0], [4.976602, 0.0, 27.593128]], "positions": [[1.764595, 0.0, 0.630886], [12.396279, 0.0, 6.151728], [10.984512, 0.0, 11.661998], [7.827922, 1.487, 0.63407], [6.424672, 1.487, 6.137185], [5.011452, 1.487, 11.634914], [5.681024, 0.0, 1.434233], [4.276324, 0.0, 6.937116], [2.857229, 0.0, 12.43553], [11.603726, 1.487, 1.406251], [10.200052, 1.487, 6.91202], [8.79077, 1.487, 12.422892], [9.347118, 0.0, 2.377512], [7.942361, 0.0, 7.878396], [6.534632, 0.0, 13.369502], [3.271967, 1.487, 2.395265], [1.867969, 1.487, 7.903461], [12.489739, 1.487, 13.416324], [1.299906, 0.0, 3.078361], [11.926178, 0.0, 8.586642], [7.361816, 1.487, 3.102688], [5.956557, 1.487, 8.604648], [4.950986, 0.0, 4.06282], [3.54558, 0.0, 9.564497], [10.981923, 1.487, 4.064138], [9.575789, 1.487, 9.565378], [8.865707, 0.0, 4.909178], [7.460661, 0.0, 10.410429], [2.789458, 1.487, 4.859191], [13.409304, 1.487, 10.360529], [7.525431, 0.0, 1.744233], [6.12093, 0.0, 7.247598], [4.698169, 0.0, 12.742151], [1.433779, 1.487, 1.731779], [12.060378, 1.487, 7.247927], [10.650829, 1.487, 12.763417], [3.117312, 0.0, 3.738939], [1.713224, 0.0, 9.244896], [9.159335, 1.487, 3.772983], [7.753673, 1.487, 9.275666], [10.66603, 0.0, 1.133569], [9.261937, 0.0, 6.63494], [7.859169, 0.0, 12.132864], [4.648141, 1.487, 1.125612], [3.242101, 1.487, 6.632477], [13.855243, 1.487, 12.135619], [11.991842, 0.0, 4.378311], [10.58706, 0.0, 9.883672], [5.982412, 1.487, 4.366706], [4.57461, 1.487, 9.864247], [9.621005, 0.0, 17.176595], [8.200996, 0.0, 22.705339], [3.603425, 1.487, 17.166497], [14.216496, 1.487, 22.705339], [13.47051, 0.0, 17.959677], [12.059324, 0.0, 23.499081], [7.45501, 1.487, 17.959677], [6.04281, 1.487, 23.486484], [5.076953, 0.0, 18.94739], [15.69283, 0.0, 24.492599], [11.092453, 1.487, 18.94739], [9.676251, 1.487, 24.480443], [10.515062, 0.0, 14.102849], [9.121731, 0.0, 19.631492], [7.707776, 0.0, 25.161078], [4.538749, 1.487, 14.090857], [15.137231, 1.487, 19.631492], [13.729034, 1.487, 25.183537], [14.178036, 0.0, 15.079905], [12.759174, 0.0, 20.619206], [11.336274, 0.0, 26.149557], [8.162069, 1.487, 15.094228], [6.743674, 1.487, 20.619206], [5.330727, 1.487, 26.130471], [6.009905, 0.0, 15.858123], [4.582529, 0.0, 21.409334], [15.237943, 0.0, 27.003946], [12.010579, 1.487, 15.87389], [10.598029, 1.487, 21.409334], [9.179862, 1.487, 26.943496], [15.299266, 0.0, 18.280897], [13.894249, 0.0, 23.821883], [9.283766, 1.487, 18.280897], [7.868794, 1.487, 23.812296], [12.342197, 0.0, 14.760374], [10.930418, 0.0, 20.297986], [9.510308, 0.0, 25.830126], [6.345015, 1.487, 14.743023], [4.914918, 1.487, 20.297986], [15.529472, 1.487, 25.867866], [6.424448, 0.0, 17.644555], [5.011484, 0.0, 23.187974], [12.441962, 1.487, 17.653162], [11.026984, 1.487, 23.187974], [9.180847, 0.0, 15.408165], [7.77204, 0.0, 20.926699], [6.348279, 0.0, 26.440185], [3.18032, 1.487, 15.385926], [13.78754, 1.487, 20.926699], [12.362117, 1.487, 26.455474]]}}, "run_times": ["r²SCAN relaxation of a strained layer in the DFT code, 2 runs (20 atoms): 29 to 117 s each on 16 vCPUs (Intel Xeon).", "r²SCAN bands and permittivity of a strained layer in the DFT code, 2 runs (20 atoms): 85 to 99 s each on 16 vCPUs (AMD EPYC).", "r²SCAN, HSE06, dielectric-dependent hybrid and spin–orbit levels of a strained layer in the DFT code, 2 runs (20 atoms): 65 to 83 s each on 16 vCPUs (AMD EPYC, Intel Xeon).", "r²SCAN relaxation of the superlattice (100 atoms): 84 s on 16 vCPUs (Intel Xeon)."]}